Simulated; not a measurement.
{"formula": "Ga5Ge", "space_group": "Cmmm", "property": "optical response and colour of a metal", "method": {"name": "r²SCAN", "program": "dft", "known_error": "In our tests on 21 metals, its reflectance near 633 nm missed the measured one by 4 percentage points in the median, but by 19 to 28 in copper, TiN and AuAl₂, and in an earlier test by 38 in VN."}, "notes": ["The spectrum is that of independent particles, without local fields or spin–orbit coupling. The free electrons' damping isn't calculated, but taken as 0.1 eV. The transitions between bands are smeared by 0.1 eV, and their lifetimes, which would smooth peaks and dips, are left out.", "A reflectance is a flat surface's at normal incidence, and the colour is that of its mirror reflection in daylight. They and ε are means over polarisations. The film is free-standing and has that mean ε, and the sunlight is AM1.5G. The sphere is far smaller than the wavelength, and a value for a range is a mean over photon energy.", "The lowest plasmon is taken as the first energy at which ε₁ rises through zero with an ε₂ under 2, or under 5 if that zero is sharp. The strongest peak of energy loss can lie far higher. Over 8 eV ε₁ often grazes zero, so the plasmon can be many eV wide, and another zero could have counted. Its energy hasn't been tested against measurement."], "structure": {"cell": {"a": 4.646, "b": 11.866, "c": 3.939}, "sites": [["Ga", "2a", 0, 0, 0], ["Ga", "4i", 0, 0.3323, 0], ["Ga", "4j", 0, 0.1658, 0.5], ["Ge", "2c", 0.5, 0, 0.5]], "relaxed_in": "r²SCAN", "starting_structure": "a calculated one from the Alexandria database"}, "values": {"unscreened_plasma_energy_of_free_electrons_eV": 10.86, "least_unscreened_plasma_energy_over_polarisations_eV": 10.78, "polarisation_of_plasmon_and_onset": "none, as they are those of the mean ε", "lowest_plasmon_eV": 14.55, "interband_onset_eV": null, "reflectance_percent": {"450 nm": 91, "550 nm": 90, "633 nm": 89, "650 nm": 89}, "permittivity_at_633_nm": {"ε1": -57, "ε2": 29}, "interband_ε2": {"0.5 eV": 168, "0.75 eV": 80, "1 eV": 62, "1.25 eV": 63, "1.5 eV": 46, "2 eV": 26, "3 eV": 6.6, "5 eV": 1.3}, "plasmonic_quality_−ε1/ε2_at_633_nm": 2.0, "colour_CIELAB": {"L*": 96, "a*": 0, "b*": -1, "C*": 1}, "sunlight_absorbed_by_an_opaque_piece_percent": 9, "daylight_through_a_10_nm_film_percent": 7, "width_of_hyperbolic_range_eV": 0.0, "absorption_of_a_small_sphere_in_water_um2_per_um3": {"400 to 700 nm": 2.4, "700 to 1350 nm": 0.79}, "mean_interband_ε2_from_800_to_2500_nm": 75}, "ground_state": {"method": "r²SCAN", "program": "dft", "energy_above_hull_meV_per_atom": 202, "magnetic_order": "none"}, "notes_on_the_results": {"notes": ["The free electrons' plasma energy is 10.86 eV (11.0 along a, 10.8 along b and 10.8 along c). With the transitions between bands, the lowest plasmon lies at 14.55 eV, where the mean ε₁ rises through zero and ε₂, with the free electrons' part, is 0.07.", "The mean ε₂ of the transitions between bands is already over 1 at 0.3 eV, the lowest energy that is looked at, so no onset is given. A clear window, in which it stays under 1 just above the plasmon, is looked for only where the plasmon lies under 5 eV.", "At 633 nm, depending on the polarisation, it reflects 90% along a, 89% along b and 88% along c, a contrast of 2 points.", "The absorption of a small sphere of it in water has no strong, clear peak between 0.5 and 5 eV, but rises to 21 μm² per μm³ by 5 eV. The sphere's plasmon needs ε₁ near −3.5 and a small ε₂."]}, "run_times": {"this_property": ["r²SCAN single point with independent-particle optics (6 atoms, 540 k-points, 33 empty bands): 12 min on 4 vCPUs (AMD EPYC)."]}}